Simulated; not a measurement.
{"material": "amorphous SiO₂/largely crystalline HfO₂ with an oxide layer of Ba, at 10.9×10¹⁴ cations/cm²", "family": "thinner and thicker dipole layers between amorphous silica and largely crystalline hafnia", "design": {"dopant": "Ba", "codopant": null, "share": 50, "cations": 12}, "added_cations_1e14_per_cm2": {"Ba": 10.88}, "method": "Learned potentials made this structure. NEP89 quenched the two films, and PET-MAD relaxed them, and then, with every mass set to 25 u, melted the middle of the stack at 5000 K, held it at 3200 K for 4.5 ps, cooled it to 1400 K in 9 ps and then to 100 K, and relaxed it. r²SCAN at 500 eV (PAW, Γ point, dipole correction) then relaxed it for up to 12 steps, towards 0.12 eV/Å. Atoms tagged 0 stayed where the potentials put them, and those tagged 2 moved as one body. The undoped stacks' and crystalline oxides' values were calculated beforehand in the DFT code, with the same PAW files. A threshold shift is the vacuum step of a blank, which is the same stack with a layer of HfO₂, less this stack's. The blank's layer has as many cations as this one. What HSE06 adds to the blank is taken from a blank with eight. No cell was tested for whether bonds still join the silica to the hafnia.", "check_against_measurements": "At this dose the method failed its check. With La, Al and Y, mean shifts from the blank were 0.37 V off, where predicting no shift gives 0.29, though the three came out in the measured order. From the stack with no layer, which wasn't the check's zero, they were 0.20 V off. The measured values were interpolated or scaled from other doses, and the other elements and quantities are unchecked at this one. No measured shift was compared for Ba.", "limits": "There is no silicon channel, gate metal or fixed charge, and the layer was put at the interface by hand. The potentials have no explicit long-range electrostatics. PET-MAD's energies favour large dipoles more than r²SCAN's do, so it probably exaggerates differences between layers. The slab's free faces can set its gap. The melt's height is fixed by an assumed volume for each oxide, which the added thickness mostly repeats.", "note": "This is one small glass. Its step scatters from glass to glass by 0.6 to 1.2 V, depending on the layer, so only the mean of many is a prediction. A state's shares are as the DFT code divides it among the atoms, and another division would give other shares.", "zero_of_the_shifts": "The blank only adds HfO₂ to HfO₂, which should shift nothing, yet its vacuum step lies 0.41 ± 0.05 V from that of the stack with no layer, for an unknown cause. So the zero of these shifts is unsure by about that much, and those from the blank were mostly more negative than the measured ones.", "threshold_shift_of_all_cells_V": {"mean": -1.905, "standard_error": 0.092, "cells": 128, "mean_from_the_stack_with_no_layer": -1.495}, "r2SCAN": {"vacuum_step_hafnia_less_silica_eV": 0.868, "slab_gap_eV": 3.365, "highest_filled_state_shares": {"Si": 0.0, "O": 0.95, "Hf": 0.05, "Ba": 0.0}, "lowest_empty_state_shares": {"Si": 0.13, "O": 0.67, "Hf": 0.03, "Ba": 0.17}, "threshold_shift_V": -2.216, "largest_force_left_eV_per_angstrom": 0.117, "dopants": {"Ba": {"effective_coordination_number": 5.52, "oxygen_bond_angstrom": 2.677, "share_of_its_oxygens_on_Si": 0.49, "share_of_its_oxygens_on_Hf": 0.58}}, "Si_O_Si_bridges": 43, "oxygens_on_one_Si": 10, "O_O_bonds": 0}, "structure_from_the_learned_potentials": {"cell_angstrom": [10.5, 10.5, 31.0], "elements": "Si O Si Si Si O O O O Si O O Si O O O O O Si O O Si O O Si Si O Si O Si O O O O Si O O Si O Si O O O Si Si O Si Si Si O Si O O O Si O O O O O O O O Si O O O O O Si O O O Hf Hf Hf Hf Hf Hf O Hf O Hf O O O O O Hf Hf O O O O Hf O O O Hf O O O O O Hf O O O O Hf Hf Hf Hf O O O O O O O O Hf O Hf O O O Hf O O O O Hf O O O O Hf O Hf O O Hf O Ba Ba O Ba O O Ba O Ba Ba Ba Ba O O O Ba O O O O O Ba Ba Ba", "tags": "111101100011101111100011001001100010010001111001001111000110010000110111121221211111212122211222211112121211212212112211112112211122112222221222111111111111111111111111", "positions_angstrom": [[8.619, 8.755, 11.794], [9.137, 10.319, 11.772], [5.879, 7.804, 11.392], [2.685, 7.921, 9.208], [8.864, 7.868, 6.205], [10.144, 2.136, 11.64], [1.098, 4.349, 11.702], [5.533, 2.681, 6.542], [7.373, 4.471, 5.902], [2.384, 2.802, 8.758], [2.51, 9.654, 12.743], [9.312, 4.085, 10.176], [5.15, 4.92, 11.651], [10.433, 10.126, 8.433], [3.266, 9.456, 9.17], [8.748, 1.254, 9.634], [8.776, 8.265, 10.225], [3.201, 1.586, 9.486], [7.75, 7.503, 9.224], [9.747, 3.645, 5.254], [7.304, 3.575, 8.347], [9.928, 2.061, 5.634], [5.92, 6.302, 11.991], [2.425, 7.119, 13.421], [4.35, 5.27, 8.662], [6.373, 3.944, 7.053], [2.148, 7.796, 10.758], [0.784, 9.171, 7.421], [3.167, 4.187, 8.543], [2.414, 3.699, 12.552], [9.508, 8.035, 12.838], [6.188, 0.344, 5.524], [8.029, 0.079, 7.369], [1.421, 7.861, 8.107], [0.137, 3.44, 10.787], [2.064, 2.247, 7.295], [4.922, 0.519, 7.876], [7.32, 3.182, 13.1], [10.311, 8.581, 6.284], [8.949, 4.845, 6.035], [3.718, 6.763, 8.742], [1.873, 3.844, 14.091], [7.564, 1.883, 12.064], [8.488, 4.568, 8.877], [4.266, 0.303, 9.308], [1.906, 10.106, 6.738], [2.13, 1.106, 6.161], [8.785, 1.292, 11.251], [5.07, 1.144, 6.376], [5.334, 5.141, 7.394], [2.846, 8.13, 12.296], [4.433, 8.33, 11.828], [5.249, 0.238, 10.503], [7.82, 5.912, 9.412], [7.746, 10.481, 5.763], [3.649, 1.097, 5.578], [9.071, 6.394, 5.53], [5.106, 4.865, 10.03], [3.64, 4.709, 12.218], [9.815, 1.931, 7.263], [0.899, 1.515, 5.163], [6.733, 2.495, 14.462], [9.45, 4.824, 7.592], [9.256, 0.728, 8.202], [8.181, 7.773, 7.69], [7.981, 8.925, 5.324], [2.619, 2.164, 12.241], [8.581, 4.084, 13.401], [8.751, 1.072, 5.046], [1.61, 3.897, 15.739], [6.248, 7.856, 9.786], [0.998, 2.875, 9.554], [1.755, 9.194, 22.044], [7.042, 9.195, 25.525], [7.202, 7.682, 21.773], [8.792, 6.611, 24.426], [5.29, 1.359, 24.423], [2.022, 2.281, 20.666], [5.29, 6.608, 24.427], [8.396, 9.388, 21.797], [5.187, 8.176, 19.399], [4.945, 6.704, 17.92], [6.072, 6.707, 16.215], [4.181, 1.494, 15.12], [1.789, 10.49, 25.894], [8.8, 6.617, 22.326], [0.045, 5.202, 23.946], [1.512, 6.387, 22.183], [0.042, 9.197, 25.525], [1.79, 6.609, 24.43], [0.038, 10.451, 23.941], [0.087, 0.965, 20.077], [0.418, 3.454, 21.182], [3.539, 10.446, 23.939], [0.041, 3.945, 25.527], [7.042, 2.472, 24.135], [1.789, 2.796, 25.951], [3.457, 3.615, 20.479], [5.009, 3.295, 15.513], [1.721, 1.166, 22.349], [5.921, 8.479, 15.491], [8.792, 8.046, 25.952], [1.713, 2.457, 18.687], [5.29, 10.487, 25.896], [7.018, 0.434, 21.744], [0.042, 7.728, 24.135], [7.01, 7.321, 19.809], [7.001, 8.744, 12.124], [8.789, 10.488, 25.9], [3.623, 10.021, 21.818], [8.792, 1.36, 24.425], [3.541, 9.195, 25.524], [10.458, 10.224, 21.755], [1.791, 8.049, 25.954], [5.585, 6.636, 22.283], [1.735, 0.112, 16.98], [7.043, 10.445, 23.94], [3.54, 7.721, 24.138], [10.46, 8.814, 20.33], [3.6, 8.252, 20.602], [8.48, 4.336, 20.895], [0.26, 1.223, 17.856], [0.04, 2.479, 24.132], [9.115, 2.516, 20.412], [5.202, 9.604, 18.142], [7.042, 7.722, 24.136], [8.788, 5.237, 25.897], [1.574, 7.699, 20.586], [8.918, 1.329, 22.245], [7.822, 6.169, 16.92], [5.291, 2.795, 25.95], [3.537, 5.194, 23.944], [10.279, 5.303, 21.689], [9.266, 2.716, 18.406], [7.038, 5.196, 23.942], [3.54, 2.472, 24.136], [5.289, 5.237, 25.899], [3.54, 3.944, 25.527], [8.792, 2.796, 25.953], [1.788, 1.361, 24.422], [5.204, 1.154, 22.352], [5.291, 8.046, 25.95], [7.041, 3.943, 25.525], [1.791, 5.238, 25.906], [5.214, 4.0, 22.153], [1.718, 0.882, 14.512], [0.625, 2.615, 16.088], [9.622, 7.861, 18.182], [0.804, 5.233, 16.112], [5.794, 9.344, 21.196], [3.913, 1.372, 18.009], [3.266, 0.634, 20.298], [5.139, 0.406, 12.912], [6.968, 0.142, 16.556], [2.963, 8.395, 16.48], [1.344, 0.169, 10.843], [9.339, 10.428, 17.267], [0.224, 6.122, 19.956], [5.959, 2.999, 17.147], [6.862, 4.721, 19.007], [3.112, 3.807, 16.362], [6.008, 3.755, 12.321], [1.945, 7.61, 18.543], [7.214, 1.73, 20.257], [5.486, 5.211, 15.094], [0.064, 6.055, 13.596], [8.719, 3.842, 16.088], [2.324, 5.054, 18.614]]}, "structure_after_r2SCAN": {"cell_angstrom": [10.5, 10.5, 31.0], "elements": "Si O Si Si Si O O O O Si O O Si O O O O O Si O O Si O O Si Si O Si O Si O O O O Si O O Si O Si O O O Si Si O Si Si Si O Si O O O Si O O O O O O O O Si O O O O O Si O O O Hf Hf Hf Hf Hf Hf O Hf O Hf O O O O O Hf Hf O O O O Hf O O O Hf O O O O O Hf O O O O Hf Hf Hf Hf O O O O O O O O Hf O Hf O O O Hf O O O O Hf O O O O Hf O Hf O O Hf O Ba Ba O Ba O O Ba O Ba Ba Ba Ba O O O Ba O O O O O Ba Ba Ba", "tags": "111101100011101111100011001001100010010001111001001111000110010000110111121221211111212122211222211112121211212212112211112112211122112222221222111111111111111111111111", "positions_angstrom": [[8.654, 8.698, 11.802], [9.202, 10.25, 11.718], [5.892, 7.776, 11.387], [2.693, 7.932, 9.197], [8.864, 7.868, 6.205], [10.16, 2.096, 11.616], [1.143, 4.299, 11.718], [5.533, 2.681, 6.542], [7.373, 4.471, 5.902], [2.384, 2.802, 8.758], [2.528, 9.56, 12.805], [9.34, 4.086, 10.179], [5.198, 4.873, 11.642], [10.433, 10.126, 8.433], [3.275, 9.463, 9.143], [8.728, 1.244, 9.632], [8.81, 8.185, 10.238], [3.207, 1.592, 9.479], [7.761, 7.48, 9.228], [9.747, 3.645, 5.254], [7.304, 3.575, 8.347], [9.928, 2.061, 5.634], [5.932, 6.275, 11.986], [2.433, 6.952, 13.298], [4.35, 5.27, 8.662], [6.373, 3.944, 7.053], [2.147, 7.81, 10.732], [0.784, 9.171, 7.421], [3.167, 4.187, 8.543], [2.436, 3.628, 12.6], [9.51, 7.987, 12.879], [6.188, 0.344, 5.524], [8.029, 0.079, 7.369], [1.421, 7.861, 8.107], [0.155, 3.419, 10.804], [2.064, 2.247, 7.295], [4.922, 0.519, 7.876], [7.357, 3.136, 13.104], [10.311, 8.581, 6.284], [8.949, 4.845, 6.035], [3.718, 6.763, 8.742], [1.878, 3.792, 14.124], [7.621, 1.762, 12.155], [8.498, 4.553, 8.885], [4.273, 0.308, 9.32], [1.906, 10.106, 6.738], [2.13, 1.106, 6.161], [8.81, 1.232, 11.258], [5.07, 1.144, 6.376], [5.334, 5.141, 7.394], [2.857, 8.06, 12.281], [4.438, 8.287, 11.797], [5.213, 0.235, 10.547], [7.808, 5.89, 9.396], [7.746, 10.481, 5.763], [3.649, 1.097, 5.578], [9.071, 6.394, 5.53], [5.1, 4.873, 10.023], [3.729, 4.555, 12.265], [9.815, 1.931, 7.263], [0.899, 1.515, 5.163], [6.648, 2.536, 14.439], [9.45, 4.824, 7.592], [9.256, 0.728, 8.202], [8.181, 7.773, 7.69], [7.981, 8.925, 5.324], [2.594, 2.086, 12.285], [8.646, 3.992, 13.423], [8.751, 1.072, 5.046], [1.556, 3.829, 15.775], [6.265, 7.849, 9.779], [1.0, 2.877, 9.547], [1.59, 9.16, 22.155], [6.87, 9.156, 25.623], [7.054, 7.647, 21.899], [8.62, 6.572, 24.524], [5.117, 1.32, 24.522], [1.861, 2.26, 20.752], [5.118, 6.57, 24.525], [8.233, 9.361, 21.931], [5.054, 8.157, 19.552], [4.812, 6.695, 18.017], [5.952, 6.682, 16.314], [4.178, 1.433, 15.163], [1.616, 10.451, 25.993], [8.628, 6.549, 22.412], [-0.127, 5.164, 24.045], [1.339, 6.344, 22.288], [-0.131, 9.159, 25.624], [1.618, 6.57, 24.529], [-0.135, 10.413, 24.04], [-0.035, 0.925, 20.149], [0.245, 3.402, 21.274], [3.366, 10.408, 24.038], [-0.131, 3.907, 25.626], [6.869, 2.434, 24.234], [1.616, 2.757, 26.049], [3.325, 3.573, 20.524], [4.959, 3.26, 15.568], [1.579, 1.135, 22.435], [5.872, 8.474, 15.632], [8.62, 8.008, 26.051], [1.569, 2.474, 18.764], [5.118, 10.449, 25.994], [6.853, 0.399, 21.846], [-0.131, 7.689, 24.234], [6.896, 7.323, 19.91], [7.028, 8.707, 12.111], [8.616, 10.45, 25.998], [3.436, 10.014, 21.919], [8.62, 1.321, 24.524], [3.369, 9.157, 25.622], [10.299, 10.189, 21.87], [1.618, 8.01, 26.052], [5.417, 6.6, 22.345], [1.698, 0.149, 17.096], [6.87, 10.407, 24.038], [3.368, 7.683, 24.236], [10.284, 8.765, 20.468], [3.424, 8.232, 20.685], [8.31, 4.266, 20.939], [0.161, 1.178, 17.977], [-0.132, 2.441, 24.231], [8.953, 2.453, 20.48], [5.025, 9.579, 18.285], [6.869, 7.683, 24.235], [8.615, 5.199, 25.996], [1.408, 7.663, 20.713], [8.749, 1.317, 22.316], [7.675, 6.102, 17.031], [5.118, 2.757, 26.048], [3.364, 5.156, 24.042], [10.118, 5.248, 21.796], [9.142, 2.63, 18.444], [6.866, 5.157, 24.04], [3.367, 2.434, 24.235], [5.116, 5.198, 25.998], [3.367, 3.905, 25.626], [8.62, 2.758, 26.051], [1.616, 1.322, 24.52], [5.037, 1.129, 22.435], [5.119, 8.008, 26.049], [6.868, 3.905, 25.624], [1.618, 5.2, 26.005], [5.019, 3.979, 22.285], [1.74, 0.81, 14.637], [0.554, 2.563, 16.098], [9.459, 7.802, 18.329], [0.752, 5.177, 16.115], [5.629, 9.312, 21.305], [3.832, 1.432, 18.173], [3.076, 0.6, 20.373], [5.191, 0.311, 13.034], [6.904, 0.156, 16.83], [2.9, 8.457, 16.744], [1.418, 0.157, 10.922], [9.285, 10.341, 17.372], [0.085, 6.059, 20.061], [5.928, 2.962, 17.184], [6.658, 4.715, 19.132], [3.046, 3.722, 16.422], [6.18, 3.734, 12.155], [1.722, 7.589, 18.638], [7.079, 1.609, 20.278], [5.382, 5.187, 15.162], [0.088, 5.978, 13.637], [8.653, 3.825, 16.191], [2.168, 5.044, 18.678]]}, "run_times": ["melt and quench of 2 cells with the learned potential PET-MAD, 64 runs (168 atoms): 2,013 to 5,289 s each on 4 vCPUs (AMD EPYC, Intel Xeon).", "r²SCAN relaxation, 127 runs (168 atoms): 137 to 1,746 s each on 16 vCPUs (AMD EPYC, Intel Xeon).", "HSE06 single point, 4 runs (168 atoms): 495 to 1,125 s each on 16 vCPUs (AMD EPYC, Intel Xeon).", "r²SCAN relaxation (168 atoms): 643 s on 16 vCPUs (AMD EPYC)."]}